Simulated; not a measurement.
{"formula": "V(SO4)F3", "space_group": "Pbcn", "property": "orbital make-up of the electronic states", "method": {"name": "r²SCAN+rVV10, with Löwdin's projections of the states", "program": "our DFT code", "known_error": "In our tests on 61 crystals, our DFT code and VASP agreed within 0.05 eV on a centre and 1 point on a share nine times in ten, but another choice of orbitals often changes a share by 10 to 60% of itself, and typically moves a centre by 0.1 eV, or by 0.3 for an early metal's d and 0.7 for a metal's p."}, "notes": ["Our DFT code projects the states on free atoms' orbitals, made orthogonal by Löwdin's method, and our own script averages over energy, so counts and shares are approximate.", "A shell's centre is the mean energy of the middle 80% of its filled states, over all its element's atoms, and its marks are the means around their 10% and 90% points. Its count includes its share of the bonds, so a formally empty shell has one too.", "What a shell has below the lowest energy that is counted, as in the 2s bands of N, O and F, is left out, so its count can be short.", "Energies are from the valence-band top, and states are counted down to −12 eV. A shell may have gaps between its marks, so its centre is a mean and needn't be a level. Weight in a distant band can pull a mark far out, and the centre too.", "The shares of the highest filled and the lowest empty state are means over any states that are degenerate with them. Those within 0.3 eV can differ, since a flatter band nearby can outweigh that state.", "The rest of the states lies in shells that aren't named, such as most elements' outer s, or in no orbital, as between the atoms. Most metals' empty p shells aren't projected on, so their neighbours' counts and shares take in part of that weight."], "caution": "The crystal's structure or ground state is in some doubt; see the notes after the results.", "structure": {"cell": {"a": 10.364, "b": 7.034, "c": 7.043}, "sites": [["V", "4a", 0, 0, 0], ["S", "4c", 0, 0.3672, 0.25], ["O", "8d", 0.059, 0.2211, 0.1049], ["O", "8d", 0.1037, 0.4661, 0.3372], ["F", "4c", 0, 0.8909, 0.25], ["F", "8d", 0.1572, 0.0737, 0.4654]], "relaxed_in": "r²SCAN+rVV10", "starting_structure": "a calculated one from the Alexandria database"}, "values": {"filled_shells": {"V 3d": {"electrons_per_atom": 2.7, "centre_eV": -4.89, "lower_mark_eV": -7.4, "upper_mark_eV": -1.7}, "S 3p": {"electrons_per_atom": 1.3, "centre_eV": -5.81, "lower_mark_eV": -8.5, "upper_mark_eV": -2.3}, "O 2p": {"electrons_per_atom": 4.7, "centre_eV": -2.82, "lower_mark_eV": -7.0, "upper_mark_eV": -0.4}, "F 2p": {"electrons_per_atom": 5.4, "centre_eV": -4.06, "lower_mark_eV": -6.0, "upper_mark_eV": -2.6}}, "shares_within_0.3_eV_of_the_valence_band_top_percent": {"O 2p": 96, "V 3d": 1, "F 2p": 1, "S 3p": 1, "the rest": 1}, "shares_within_0.3_eV_of_the_conduction_band_bottom_percent": {"V 3d": 72, "O 2p": 18, "F 2p": 7, "S 3p": 1, "the rest": 2}, "shares_of_the_highest_filled_state_percent": {"O 2p": 98, "F 2p": 1, "the rest": 1}, "shares_of_the_lowest_empty_state_percent": {"V 3d": 76, "O 2p": 12, "F 2p": 8, "S 3p": 1, "the rest": 3}}, "ground_state": {"method": "r²SCAN+rVV10", "program": "our DFT code", "energy_above_hull_meV_per_atom": 106, "magnetic_order": "none"}, "notes_on_the_results": {"notes": ["The remaining notes are on the crystal's structure and ground state.", "At its size, the gap in r²SCAN+rVV10 is typically 20 to 40% too narrow, by our tests, and can be under half the real one."]}, "run_times": {"this_property": ["Our DFT code, r²SCAN+rVV10 single point with density of states (36 atoms, 48 k-points, 384-point k-mesh for the density of states): 2.2 min on 16 vCPUs (Intel Xeon)."]}}